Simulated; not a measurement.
{"formula": "Sr2Cu2ZnO2S2", "space_group": "I4/mmm", "property": "surface energy and band edges", "of": {"face": "(1 0 3)", "terminations": ["ZnO, with Sr at 0.74 Å beneath it as cut", "Sr, with Cu at 0.09 Å beneath it as cut"]}, "method": {"name": "r²SCAN on a slab, with HSE06 for the band edges that are marked so", "program": "dft", "known_error": "In our tests on ten faces, ionisation energies were on average 0.4 eV off in HSE06 and 0.8 in r²SCAN, and up to 1.1 and 1.7 too low (MgO), and seven faces' affinities 0.3 and 0.4 eV off on average, and up to 0.9 and 1.2; the surface energy is untested."}, "notes": ["The band edges are the crystal's own, and leave out the face's states in the gap, which either side may hold.", "The slab's two sides differ, so its energy and stress are their means, and any pair of numbers is in the order of the terminations.", "The slab is bare and stoichiometric. A learned potential (PET-OMat) chose its cut and starting positions, from which r²SCAN relaxed it, with its middle held. A reconstruction may have been missed.", "The remaining notes are on the crystal's structure and ground state.", "r²SCAN puts Cu's and Ag's filled d levels too high, so such a compound's gap is typically 0.6 to 1.1 eV too narrow, and can close."], "structure": {"cell": {"a": 3.99, "c": 17.769}, "sites": [["Sr", "4e", 0, 0, 0.4081], ["Cu", "4d", 0, 0.5, 0.25], ["Zn", "2a", 0, 0, 0], ["O", "4c", 0, 0.5, 0], ["S", "4e", 0, 0, 0.1737]], "relaxed_in": "r²SCAN", "starting_structure": "a calculated one from the Materials Project", "slab": {"atoms": 54, "thickness_A": 19.9, "surface_cell": {"a": 3.99, "b": 10.9, "gamma": 100.6}}}, "values": {"mean_surface_energy_J_per_m2": 0.75, "ionisation_energy_eV": [3.66, 2.84], "electron_affinity_eV": [2.38, 1.56], "ionisation_energy_hse06_eV": [4.33, 3.59], "electron_affinity_hse06_eV": [2.04, 1.3], "empty_surface_states_below_conduction_bottom_eV": 0.18, "mean_tensile_surface_stress_averaged_over_directions_N_per_m": 1.5, "outer_atoms_move_out_from_slab_middle_A": [{"O": 0.0, "Zn": -0.16}, {"Sr": -0.17}]}, "ground_state": {"method": "r²SCAN", "program": "dft", "energy_above_hull_meV_per_atom": 76, "magnetic_order": "none"}, "notes_on_the_results": {"notes": ["The cut breaks 9.4 Sr–S (3.17 Å), 4.7 Cu–S (2.41 Å), 4.7 Sr–O (2.58 Å) and 2.3 Zn–O (2.00 Å) bonds per nm², besides 4.7 Cu–Cu (2.82 Å) and 2.3 Zn–S (3.09 Å) contacts, for the two new faces together.", "Another cut of this face gives 0.74 J/m²."]}, "run_times": {"this_property": ["The learned potential PET-OMat, first guess at the structure, which DFT may not use (9 atoms): 7 s on 4 vCPUs (AMD EPYC).", "The learned potential PET-OMat, screening and relaxations of candidate slabs, 4 runs (at most 128 atoms): from 45 s (1 face) to 6.2 min (13 faces) on 16 vCPUs (Intel Xeon), summing to 10 min.", "r²SCAN single point, 13 runs (cell with vacuum): from 20 s (54 atoms, 4 k-points) to 5.2 min (90 atoms, 12 k-points) on 16 vCPUs (Intel Xeon), summing to 15 min.", "r²SCAN single point, 15 runs: from 11 s (9 atoms, 108 k-points) to 90 s (27 atoms, 18 k-points, cell with vacuum) on 4 vCPUs (Intel Xeon), summing to 9.1 min.", "r²SCAN relaxation in a fixed cell, 12 runs (cell with vacuum): from 9 s (18 atoms, 25 k-points, 4 steps) to 99 s (54 atoms, 10 k-points, 5 steps) on 16 vCPUs (Intel Xeon), summing to 11 min.", "r²SCAN single point with band energies, 6 runs (cell with vacuum): from 43 s (27 atoms, 36 k-points, bands at 39 k-points) to 3.1 min (108 atoms, 6 k-points, bands at 15 k-points) on 16 vCPUs (Intel Xeon), summing to 13 min.", "r²SCAN single point with band energies, 2 runs (9 atoms, bands at 1 k-point): 6 s (64 k-points) and 8 s (147 k-points) on 4 vCPUs (Intel Xeon).", "HSE06 single point with band energies (9 atoms, 147 k-points, bands at 1 k-point): 19 s on 16 vCPUs (Intel Xeon).", "HSE06 single point, 6 runs (cell with vacuum): from 29 s (18 atoms, 16 k-points) to 5.5 min (72 atoms, 4 k-points) on 16 vCPUs (Intel Xeon), summing to 15 min.", "Together these used 17 vCPU-hours.", "These runs were for 6 cuts of its faces together."]}}